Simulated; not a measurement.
{"series": "On bare bixbyite Sc₂O₃(111), one Sc atom takes one acac after another", "what_changes": "their number", "about": "These values are gathered from the members' own records, and the series may have further members that aren't given here. A pair of members is compared in the methods that have both. The methods disagree on it if two put it in opposite orders, each by more than any stated margin, and it's otherwise too close to tell if one is within that margin. Signs are counted likewise. A percentage is null where the mean size is within the margin. Agreement between methods doesn't show that they're right.", "quantities": [{"quantity": "the energy to take up the last ligand from its acid, in eV", "methods_and_checks": ["A model of a step in thermal atomic layer etching. Materials and reagents are varied systematically, so this pair needn't be a known or workable etch. Each value is the energy of its equation's right side less the left, so a large positive one is a very unfavourable step. What isn't in square brackets is a gas. Each gas is the one written molecule, though some would condense or form dimers, as those of Al and Ga do strongly. Plane-wave PAW DFT, with no zero-point terms. Learned potentials proposed the structures, r²SCAN+rVV10 converged them, and any other method is a single point on those. RPBE has no dispersion term, so can put a state that dispersion binds, as it does a large adsorbed molecule, far too high. This sort missed our check against whether acetylacetone etches oxide powders continuously, a little or not at all, which tests only an order. Over 9 cases, the energy of an atom's whole removal from one flat face in r²SCAN+rVV10 put 7 of 20 like pairs (35%) in the measured order, where the mark was 75% and chance gives 50%. So these energies alone don't tell which oxides an acid etches. No other acid was tested. Split afterwards, 4 of 6 pairs of one valence were right, but only 3 of the other 14. The likely reason is that these energies lack the entropy of the gas that is used up, and so favour a metal that takes more ligands. With two or more ligands on the atom, one search alone can miss a far lower form. "], "members": [{"member": "1", "note": "[surface] + Hacac → [Sc with 1 acac, 1 H]. With 1 acac, 1 of the surface's own O has changed site. That state's energy includes this, on which the methods can differ much. acac is acetylacetonate.", "r²SCAN+rVV10": -2.51, "HSE06-D3(BJ)": -2.51, "rev-vdW-DF2": -2.2, "RPBE": -1.1, "ωB97M-V": -2.72}, {"member": "2", "note": "[Sc with 1 acac, 1 H] + Hacac → [Sc with 2 acac, 2 H]. With 1 acac, 1 of the surface's own O has changed site. That state's energy includes this, on which the methods can differ much. With 2 acac, 1 of the surface's own O has changed site. That state's energy includes this, on which the methods can differ much. With 2 acac, a ligand is mainly bonded to a neighbouring Sc atom. acac is acetylacetonate. By a learned potential, the surface with 2 acac on its Sc atom and 2 H on its O atoms is metastable by about 0.6 eV.", "r²SCAN+rVV10": -1.9, "HSE06-D3(BJ)": -2.03, "rev-vdW-DF2": -1.47, "RPBE": 0.0, "ωB97M-V": -2.06}, {"member": "3", "note": "[Sc with 2 acac, 2 H] + Hacac → [Sc with 3 acac, 3 H]. With 2 acac, 1 of the surface's own O has changed site. That state's energy includes this, on which the methods can differ much. With 2 acac, a ligand is mainly bonded to a neighbouring Sc atom. With 3 acac, the Sc atom has moved 2.3 Å from its site, and is already partly removed. acac is acetylacetonate. By a learned potential, the surface with 3 acac on its Sc atom and 3 H on its O atoms is metastable by about 1.4 eV. Its own record lists a doubt.", "r²SCAN+rVV10": -1.26, "HSE06-D3(BJ)": -1.35, "rev-vdW-DF2": -1.07, "RPBE": -0.08, "ωB97M-V": -1.31}], "agreement": {"margin": 0.03, "all methods but RPBE": {"on_each_member's_sign": {"agree": 3, "disagree": 0}, "on_each_pair's_order": {"agree": 3, "disagree": 0}}, "all methods": {"on_each_member's_sign": {"agree": 2, "disagree": 0, "too_close_to_tell": 1}, "on_each_pair's_order": {"agree": 2, "disagree": 1}}, "HSE06-D3(BJ) against r²SCAN+rVV10": {"on_each_member's_sign": {"agree": 3, "disagree": 0}, "on_each_pair's_order": {"agree": 3, "disagree": 0}, "mean_difference": -0.0733, "mean_absolute_difference_as_percent_of_the_mean_size": 3.9, "mean_absolute_difference_in_changes_between_members_as_percent_of_their_mean_size": 10.4}, "rev-vdW-DF2 against r²SCAN+rVV10": {"on_each_member's_sign": {"agree": 3, "disagree": 0}, "on_each_pair's_order": {"agree": 3, "disagree": 0}, "mean_difference": 0.31, "mean_absolute_difference_as_percent_of_the_mean_size": 16.4, "mean_absolute_difference_in_changes_between_members_as_percent_of_their_mean_size": 19.2}, "ωB97M-V against r²SCAN+rVV10": {"on_each_member's_sign": {"agree": 3, "disagree": 0}, "on_each_pair's_order": {"agree": 3, "disagree": 0}, "mean_difference": -0.14, "mean_absolute_difference_as_percent_of_the_mean_size": 7.4, "mean_absolute_difference_in_changes_between_members_as_percent_of_their_mean_size": 12.8}, "RPBE against r²SCAN+rVV10": {"on_each_member's_sign": {"agree": 2, "disagree": 0, "too_close_to_tell": 1}, "on_each_pair's_order": {"agree": 2, "disagree": 1}, "mean_difference": 1.5, "mean_absolute_difference_as_percent_of_the_mean_size": 79.2, "mean_absolute_difference_in_changes_between_members_as_percent_of_their_mean_size": 57.6}}}]}